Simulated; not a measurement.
{"formula": "CeNi2Al5", "space_group": "Immm", "property": "relaxed structure and formation energy", "method": {"name": "r²SCAN", "program": "dft", "known_error": "On alloys and other crystals with few anions or none in our tests, it missed measured formation enthalpies by 0.05 eV per atom and volumes by 1.5% on average."}, "notes": ["A learned potential took the relaxation's first steps, and DFT finished it. No distortion of lower symmetry was looked for, except any that an order of spins or orbitals brings, so the crystal may be unstable against one.", "The hull is built from a list of measured and predicted phases of these elements, in the same method. Most of those were relaxed by a learned potential and then loosely by DFT, which in a few left the potential's cell as it was.", "In our tests the cohesive energies of 22 transition metals missed by 0.4 eV per atom on average, and a compound carries its elements' errors in proportion.", "The states at the Fermi level are averaged over about 0.1 eV.", "A label such as Al1 counts that element's sites, in the structure's order.", "The formation energy is relative to fcc Ce, ferromagnetic fcc Ni and fcc Al.", "Our list of phases has no other structure of this formula, so none was compared.", "r²SCAN leaves the 4f electron of trivalent Ce at the Fermi level, which can make an insulator a metal. A partly filled 4f shell has several states in r²SCAN, and a calculation can end in one that is up to 0.1 eV per atom above the lowest.", "r²SCAN can give a metal moments that are too large, or that the real one lacks, and can choose the wrong order.", "The moment on Ce is the spin alone, without the orbital moment, which opposes the spin and is usually larger."], "values": {"formation_energy_eV_per_atom": -0.619, "energy_above_hull_meV_per_atom": 0, "cohesive_energy_eV_per_atom": 4.52, "band_gap_eV": 0.0, "states_at_fermi_level_per_eV_per_atom": 0.38, "unenhanced_sommerfeld_coefficient_mJ_per_K2_per_mol_of_atoms": 0.89, "density_g_per_cm3": 4.9, "volume_Å3_per_atom": 16.63, "magnetic_order": "antiferromagnetic", "kind_of_order_is_decided_in_this_method": true, "net_moment_μB_per_formula_unit": 0.0, "dimensions_of_bonding": 3, "is_polar": false, "nearest_neighbours_Å": {"Ni–Al": 2.27, "Ce–Ni": 3.19}, "neighbours": {"Ce": "4 Ni at 3.19 Å and 14 Al (8 at 3.32, 2 at 3.50 and 4 at 3.51 Å)", "Ni": "7 Al (1 at 2.27, 2 at 2.39 and 4 at 2.51 Å) and 2 Ce at 3.19 Å", "Al1": "2 Ni at 2.27 Å (180° apart), 8 Al at 2.83 Å and 2 Ce at 3.50 Å", "Al2": "3 Ni (1 at 2.39 and 2 at 2.51 Å), 6 Al at 2.65 to 3.03 Å and 3 Ce (2 at 3.32 and 1 at 3.51 Å)"}, "shortest_distances_of_other_pairs_Å": {"Ce–Ce": 3.98, "Ni–Ni": 3.98}, "lowest_mixture_of_other_formulas": [{"formula": "Ni2Al3", "space_group": "P-3m1", "share_of_atoms": 0.625, "formation_energy_eV_per_atom": -0.64, "structure_is_from": "the Materials Project"}, {"formula": "CeAl2", "space_group": "Fd-3m", "share_of_atoms": 0.375, "formation_energy_eV_per_atom": -0.521, "structure_is_from": "the Materials Project"}], "energy_above_that_mixture_meV_per_atom": -23}, "measured": ["Measured at an unlisted temperature: a = 3.988 Å, b = 7.006 Å and c = 9.566 Å (Isikawa et al., Journal of the Physical Society of Japan 63, 2349, 1994; COD 1523900). The relaxed volume is 0.5% smaller. In the measured cell, the relaxed fractional coordinates put every atom within 0.02 Å of its measured place.", "The measured magnetic order of its Ce atoms is antiferromagnetic, in an incommensurate pattern, down to 0.4 K, by neutron diffraction (Givord et al., Journal of Physics: Condensed Matter, 1999).", "The measured Néel temperature of its Ce atoms is 2.6 K (quoted by Givord et al., Journal of Physics: Condensed Matter, 1999).", "A real order can be non-collinear, or repeat over a longer distance than any of the few arrangements that are calculated.", "Measured: volume 16.70 Å³/atom (diffraction)."], "structure": {"cell": {"a": 3.983, "b": 7.007, "c": 9.531}, "sites": [["Ce", "2a", 0, 0, 0], ["Ni", "4j", 0.5, 0, 0.2614], ["Al", "2d", 0.5, 0, 0.5], ["Al", "8l", 0, 0.1893, 0.3409]], "relaxed_in": "r²SCAN", "before_relaxation": {"source": "a measured one from the Crystallography Open Database", "space_group": "Immm", "cell": {"a": 3.988, "b": 7.006, "c": 9.566}, "sites": [["Ce", "2a", 0, 0, 0], ["Ni", "4j", 0.5, 0, 0.2629], ["Al", "2d", 0.5, 0, 0.5], ["Al", "8l", 0, 0.1899, 0.3413]]}}, "notes_on_the_results": {"notes": ["The relaxed crystal is itself among the listed phases, one from the Materials Project, and the Materials Project or the COD lists a sample in its space group."]}, "run_times": {"relaxation_and_ground_state": ["r²SCAN single point, 4 runs (8 atoms): from 16 s (320 k-points, light settings) to 44 s (360 k-points, spin-polarised, light settings) on 4 vCPUs (AMD EPYC), summing to 2.0 min.", "r²SCAN single point, 7 runs (spin-polarised): from 24 s (16 atoms, 180 k-points, light settings) to 96 s (16 atoms, 540 k-points) on 16 vCPUs (AMD EPYC), summing to 5.4 min.", "r²SCAN relaxation, 4 runs (spin-polarised): from 43 s (8 atoms, 288 k-points, 6 steps) to 4.5 min (16 atoms, 540 k-points, 4 steps) on 16 vCPUs (AMD EPYC), summing to 8.1 min.", "r²SCAN single point with band energies (16 atoms, 540 k-points, bands at 253 k-points, spin-polarised): 1.7 min on 16 vCPUs (AMD EPYC).", "Together these used 4.2 vCPU-hours."]}}